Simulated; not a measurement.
{"formula": "GeTe", "space_group": "R3m", "property": "the elastic constants, and the bulk, shear and Young's moduli", "method": {"name": "small strains, starting from the crystal as relaxed in RPBE", "program": "our DFT code", "run_in": "RPBE", "as_run": ["Our DFT code strained the relaxed crystal, in RPBE."], "by_quantity": ["bulk modulus: RPBE, Hill's mean"], "in_general": "The cell is strained slightly along each independent direction, its atoms are relaxed, and the elastic constants are read from the stresses, in the ground state's own method and magnetic order. The moduli are Hill's means for a dense polycrystal at 0 K. They say how a perfect crystal gives at first, and nothing of when it yields or breaks. Our DFT code, VASP or ABINIT gives the forces and stresses, and our own scripts fit the constants to them. Outside our DFT code they also relax the atoms, and they correct VASP's stress for its cutoff."}, "notes": ["Our DFT code strained the relaxed crystal, in RPBE."], "caution": "Some of these results are doubtful; see the notes after them.", "structure": {"cell": {"a": 4.259, "c": 11.357}, "sites": [["Ge", "3a", 0, 0, 0], ["Te", "3a", 0, 0, 0.462]], "relaxed_in": "RPBE", "starting_structure": "a calculated one from the Materials Project"}, "values": {"bulk_modulus_in_GPa": 23, "shear_modulus_in_GPa": 17, "Young's_modulus_in_GPa": 42}, "notes_on_the_results": {"notes": ["Elastic constants in GPa (atoms relaxed under strains of about 1%, x along a and y in the plane of a and b): C₁₁ = 73.6, C₁₂ = 16.3, C₁₃ = 12.7, C₃₃ = 20.5, C₄₄ = 16.9, C₁₄ = −10.8.", "A polycrystal, by Hill's mean: bulk modulus 23.4 GPa, shear modulus 17.4 GPa, Young's modulus 41.9 GPa, Poisson's ratio 0.20. The crystal is so anisotropic that the mean is only a rough guide, since Reuss's and Voigt's bounds put the bulk modulus between 19.0 and 27.9 GPa and the shear modulus between 14.0 and 20.9 GPa."]}, "run_times": {"this_calculation": ["Our DFT code, RPBE relaxation in a fixed cell for the elastic constants, 5 runs (2 atoms, 1,024 k-points): from 4 s (1 step) to 14 s (4 steps) on 4 vCPUs (AMD EPYC), summing to 60 s."]}}